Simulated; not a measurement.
{"formula": "Rb2Al2Si3S10", "space_group": "Fdd2", "property": "relaxed structure and formation energy", "method": {"name": "r²SCAN+rVV10", "program": "dft"}, "notes": ["A learned potential took the relaxation's first steps, and DFT finished it. No distortion of lower symmetry was looked for, except any that an order of spins or orbitals brings, so the crystal may be unstable against one.", "The hull is built from a list of measured and predicted phases of these elements, in the same method. Most of those were relaxed by a learned potential and then loosely by DFT, which in a few left the potential's cell as it was.", "A label such as Si1 counts that element's sites, in the structure's order.", "The formation energy is relative to bcc Rb, fcc Al, diamond Si and orthorhombic S₈.", "Our list of phases has no other structure of this formula, so none was compared.", "The gap in r²SCAN+rVV10 is typically 20 to 30% too narrow, by our tests."], "structure": {"cell": {"a": 20.389, "b": 22.628, "c": 7.513}, "sites": [["Rb", "16b", 0.0529, 0.1852, 0], ["Al", "16b", 0.0418, 0.0878, 0.4865], ["Si", "8a", 0, 0, 0.8738], ["Si", "16b", 0.1037, 0.4648, 0.7494], ["S", "16b", 0.0514, 0.4327, 0.519], ["S", "16b", 0.0461, 0.1888, 0.4759], ["S", "16b", 0.0679, 0.4201, 0.9744], ["S", "16b", 0.0748, 0.0511, 0.7507], ["S", "16b", 0.1064, 0.0581, 0.261]], "relaxed_in": "r²SCAN+rVV10", "before_relaxation": {"source": "a guess, made by putting other elements into another crystal's structure, and relaxing or resizing it with learned potentials", "space_group": "Fdd2", "cell": {"a": 20.955, "b": 22.488, "c": 7.605}, "sites": [["Rb", "16b", 0.0582, 0.1858, 0], ["Al", "16b", 0.0409, 0.0879, 0.486], ["Si", "8a", 0, 0, 0.8758], ["Si", "16b", 0.1012, 0.4634, 0.7487], ["S", "16b", 0.05, 0.4319, 0.5192], ["S", "16b", 0.0506, 0.1891, 0.4748], ["S", "16b", 0.0662, 0.4168, 0.9684], ["S", "16b", 0.0722, 0.0509, 0.7494], ["S", "16b", 0.103, 0.0571, 0.2628]]}}, "values": {"formation_energy_eV_per_atom": -1.14, "energy_above_hull_meV_per_atom": 22, "cohesive_energy_eV_per_atom": 4.34, "band_gap_eV": 3.69, "gap_is_direct": false, "least_direct_gap_eV": 3.74, "density_g_per_cm3": 2.41, "volume_Å3_per_atom": 25.49, "magnetic_order": "none", "dimensions_of_bonding": 3, "is_polar": true, "nearest_neighbours_Å": {"Si–S": 2.1, "Al–S": 2.24, "Rb–S": 3.37}, "neighbours": {"Rb": "10 S at 3.37 to 4.01 Å", "Al": "4 S (1 at 2.24, 2 at 2.25 and 1 at 2.29 Å) [AlS₄ tetrahedron, angles 97 to 122°]", "Si1 and Si2": "4 S at 2.10 to 2.16 Å [SiS₄ tetrahedron, angles 101 to 128°]", "S1": "2 Si at 2.15 and 2.16 Å (114° apart) and 2 Rb at 3.41 and 3.59 Å", "S2": "1 Si at 2.13 Å, 1 Al at 2.29 Å (Si–S–Al 108°) and 3 Rb (1 at 3.50, 1 at 3.58 and 1 at 3.94 Å)", "S3": "1 Si at 2.10 Å, 1 Al at 2.24 Å (Si–S–Al 115°) and 1 Rb at 3.37 Å", "S4 and S5": "1 Si at 2.11 to 2.12 Å, 1 Al at 2.25 Å (Si–S–Al 108 to 112°) and 2 Rb at 3.59 to 4.01 Å"}, "shortest_distances_of_other_pairs_Å": {"Al–Si": 3.54, "Si–Si": 3.61}, "lowest_mixture_of_other_formulas": [{"formula": "RbAlSiS4", "space_group": "I222", "share_of_atoms": 0.824, "formation_energy_eV_per_atom": -1.25, "structure_is_from": "our own calculations"}, {"formula": "SiS2", "space_group": "P2_1/c", "share_of_atoms": 0.176, "formation_energy_eV_per_atom": -0.753, "structure_is_from": "the Materials Project"}], "energy_above_that_mixture_meV_per_atom": 22}, "notes_on_the_results": {"notes": ["Through its 4 S, Al shares corners with 4 Si. Through its 4 S, Si1 shares corners with 2 Al and 2 Si (Si–S–Si 114°). Through its 4 S, Si2 shares corners with 3 Al and 1 Si (Si–S–Si 114°). That count leaves out Rb.", "The SiS₂ in the mixture lies 7 meV per atom below a measured form, which is in space group Ibam (COD 1010272).", "The relaxed crystal is itself among the listed phases, one built by analogy with a form of Rb₂Al₂Si₃O₁₀.", "No moments survive from a start with parallel spins.", "The band gap is indirect, from a point near k = (0, 0, 0.55) to Γ. The least direct gap lies at a point near k = (0, 0, 0.48). Here k is in the reciprocal axes of the conventional cell."], "on_the_method": {"known_error": "On compounds with a large volume per atom in our tests, it missed measured formation enthalpies by 0.06 eV per atom and volumes by 1.7% on average. Its competing phases and elements may have used any of our builds. Put on one zero, their energies agreed within 0.13 meV per atom in nine of ten, but about one magnetic run in fifty ended in another state."}}, "run_times": {"relaxation_and_ground_state": ["The learned potential PET-MAD, first guess at the structure, which DFT may not use (34 atoms): 11 s on 4 vCPUs (AMD EPYC).", "r²SCAN+rVV10 single point, 2 runs (34 atoms): 9 s (12 k-points, spin-polarised) and 30 s (48 k-points) on 16 vCPUs.", "r²SCAN+rVV10 relaxation (34 atoms, 12 k-points, 6 steps): 21 s on 16 vCPUs (Intel Xeon).", "r²SCAN+rVV10 single point with band energies, 3 runs (34 atoms, 12 k-points): from 32 s (bands at 18 k-points) to 66 s (bands at 44 k-points) on 16 vCPUs (Intel Xeon), summing to 2.2 min.", "Together these used 51 vCPU-minutes."]}}